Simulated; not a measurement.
{"formula": "Zn2InSb2", "space_group": "I4/mmm", "property": "optical response and colour of a metal", "method": {"name": "r²SCAN+rVV10", "program": "dft", "known_error": "In our tests on 21 metals, its reflectance near 633 nm missed the measured one by 4 percentage points in the median, but by 19 to 28 in copper, TiN and AuAl₂, and in an earlier test by 38 in VN."}, "notes": ["The spectrum is that of independent particles, without local fields or spin–orbit coupling. The free electrons' damping isn't calculated, but taken as 0.1 eV. The transitions between bands are smeared by 0.1 eV, and their lifetimes, which would smooth peaks and dips, are left out.", "A reflectance is a flat surface's at normal incidence, and the colour is that of its mirror reflection in daylight. They and ε are means over polarisations. The film is free-standing and has that mean ε, and the sunlight is AM1.5G. The sphere is far smaller than the wavelength, and a value for a range is a mean over photon energy. The dip is the lowest clear local minimum from 390 to 750 nm, and its place is only rough.", "The lowest plasmon is taken as the first energy at which ε₁ rises through zero with an ε₂ under 2, or under 5 if that zero is sharp. The strongest peak of energy loss can lie far higher. Over 8 eV ε₁ often grazes zero, so the plasmon can be many eV wide, and another zero could have counted. Its energy hasn't been tested against measurement."], "structure": {"cell": {"a": 4.001, "c": 15.316}, "sites": [["Zn", "4d", 0, 0.5, 0.25], ["In", "2a", 0, 0, 0], ["Sb", "4e", 0, 0, 0.3704]], "relaxed_in": "r²SCAN+rVV10", "starting_structure": "a calculated one from the Alexandria database"}, "values": {"unscreened_plasma_energy_of_free_electrons_eV": 5.46, "least_unscreened_plasma_energy_over_polarisations_eV": 3.98, "polarisation_of_plasmon_and_onset": "across c", "lowest_plasmon_eV": 13.38, "interband_onset_eV": null, "reflectance_percent": {"450 nm": 61, "550 nm": 45, "633 nm": 47, "650 nm": 48}, "permittivity_at_633_nm": {"ε1": 6.7, "ε2": 20}, "dip_in_reflectance": {"wavelength_nm": 540, "reflectance_percent": 45}, "interband_ε2": {"0.5 eV": 53, "0.75 eV": 27, "1 eV": 12, "1.25 eV": 9.9, "1.5 eV": 14, "2 eV": 19, "3 eV": 29, "5 eV": 5.5}, "colour_CIELAB": {"L*": 74, "a*": 6, "b*": -13, "C*": 14}, "sunlight_absorbed_by_an_opaque_piece_percent": 41, "daylight_through_a_10_nm_film_percent": 22, "width_of_hyperbolic_range_eV": 0.04, "absorption_of_a_small_sphere_in_water_um2_per_um3": {"400 to 700 nm": 9.2, "700 to 1350 nm": 7.4}, "mean_interband_ε2_from_800_to_2500_nm": 21}, "ground_state": {"method": "r²SCAN+rVV10", "program": "dft", "energy_above_hull_meV_per_atom": 139, "magnetic_order": "none"}, "notes_on_the_results": {"notes": ["The free electrons' plasma energy is 5.46 eV (6.1 across c and 4.0 along c). The plasmon is given for light polarised across c, where the crystal conducts best. That polarisation's ε₁ first rises through zero at 1.54 eV, but with an ε₂ of 10 that is too damped to count as a plasmon. The lowest zero that is sharp, or has little loss, is the plasmon at 13.38 eV.", "Up to 8 eV, the mean ε₂ of the transitions between bands has local peaks of 55 at 0.5 eV and 35 at 2.8 eV. For light polarised across c, the ε₂ of the transitions between bands is already over 1 at 0.3 eV, the lowest energy that is looked at, so no onset is given. A clear window, in which it stays under 1 just above the plasmon, is looked for only where the plasmon lies under 5 eV.", "At 633 nm, by axis, ε is 3.9 + 13i across c and 12 + 33i along c. Depending on the polarisation, it reflects 42% across c and 58% along c, a contrast of 15 points by the unrounded values.", "Between 0.5 and 5 eV, a small sphere of it in water absorbs with its most prominent peak at 1.44 eV, where its cross-section for each volume is 12 μm² per μm³ and ε is −3.5 + 9.1i for the polarisation that absorbs most. By 5 eV that cross-section has risen further, to 70. The sphere's plasmon needs ε₁ near −3.5 and a small ε₂.", "From 0.96 eV to 1.53 eV, ε₁ is negative for one polarisation and positive for another, and that is the widest of several such stretches. But to count as hyperbolic it has to be larger in size than ε₂ in both, and no such range is 0.05 eV wide. Within that stretch it comes nearest at 1.30 eV, where ε is −10 + 9.2i across c and 16 + 15i along c."]}, "run_times": {"this_property": ["r²SCAN+rVV10 single point with independent-particle optics (5 atoms, 512 k-points, 70 bands, k·p interpolation between the k-points): 54 s on 4 vCPUs (Intel Xeon)."]}}